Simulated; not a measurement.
{"formula": "Mg2PBr", "space_group": "R-3m", "property": "relaxed structure and formation energy", "method": {"name": "r²SCAN", "program": "dft", "known_error": "On compounds other than oxides and halides in our tests, it missed measured formation enthalpies by 0.06 eV per atom and volumes by 1.6% on average. Its competing phases and elements may have used any of our builds. Put on one zero, their energies agreed within 0.13 meV per atom in nine of ten, but about one magnetic run in fifty ended in another state."}, "notes": ["A learned potential took the relaxation's first steps, and DFT finished it. No distortion of lower symmetry was looked for, except any that an order of spins or orbitals brings, so the crystal may be unstable against one.", "The hull is built from a list of measured and predicted phases of these elements, in the same method. Most of those were relaxed by a learned potential and then loosely by DFT, which in a few left the potential's cell as it was.", "Our list of phases has no other structure of this formula, so none was compared.", "The gap in r²SCAN is typically 20 to 30% too narrow, by our tests."], "values": {"formation_energy_eV_per_atom": -1.077, "energy_above_hull_meV_per_atom": 81, "cohesive_energy_eV_per_atom": 3.11, "band_gap_eV": 1.64, "gap_is_direct": false, "least_direct_gap_eV": 2.08, "density_g_per_cm3": 3.07, "volume_Å3_per_atom": 21.56, "magnetic_order": "none", "dimensions_of_bonding": 3, "is_polar": false, "nearest_neighbours_Å": {"Mg–P": 2.56, "Mg–Br": 3.05}, "neighbours": {"Mg": "3 P at 2.56 Å and 3 Br at 3.05 Å [MgP₃Br₃ octahedron, angles 80 to 100°]", "P": "6 Mg at 2.56 Å", "Br": "6 Mg at 3.05 Å"}, "shortest_distances_of_other_pairs_Å": {"Mg–Mg": 3.29}, "lowest_mixture_of_other_formulas": [{"formula": "Mg3P2", "space_group": "Ia-3", "share_of_atoms": 0.625, "formation_energy_eV_per_atom": -0.824, "structure_is_from": "the Materials Project"}, {"formula": "MgBr2", "space_group": "P-3m1", "share_of_atoms": 0.375, "formation_energy_eV_per_atom": -1.716, "structure_is_from": "the Materials Project"}], "energy_above_that_mixture_meV_per_atom": 81}, "structure": {"cell": {"a": 3.916, "c": 19.484}, "sites": [["Mg", "6c", 0, 0, 0.272], ["P", "3a", 0, 0, 0], ["Br", "3b", 0, 0, 0.5]], "relaxed_in": "r²SCAN", "before_relaxation": {"source": "a calculated one from the Alexandria database", "space_group": "R-3m", "cell": {"a": 3.938, "c": 19.577}, "sites": [["Mg", "6c", 0, 0, 0.272], ["P", "3a", 0, 0, 0], ["Br", "3b", 0, 0, 0.5]]}}, "notes_on_the_results": {"notes": ["Through its 3 P and 3 Br, Mg shares edges with 12 Mg, and corners with 6 Mg (Mg–P/Br–Mg 180°).", "The formation energy is relative to hcp Mg, black P (measured enthalpies usually start from red P or else from white P, which lies higher) and solid Br₂.", "No moments survive from a start with parallel spins.", "The band gap is indirect, from Γ to the zone-boundary point k = (0, 0.5, 1). The least direct gap lies at Γ. Here k is in the reciprocal axes of the conventional cell."]}, "run_times": {"relaxation_and_ground_state": ["The learned potential PET-MAD, first guess at the structure, which DFT may not use (4 atoms): 15 s on 4 vCPUs (AMD EPYC).", "r²SCAN single point, 2 runs (4 atoms): 5 s (108 k-points, spin-polarised) and 5 s (500 k-points) on 4 vCPUs (Intel Xeon).", "r²SCAN relaxation (4 atoms, 108 k-points, 5 steps): 5 s on 4 vCPUs (Intel Xeon).", "r²SCAN single point with band energies, 2 runs (4 atoms, 108 k-points): 3 s (bands at 8 k-points) and 5 s (bands at 88 k-points) on 4 vCPUs (Intel Xeon).", "Together these used 2.5 vCPU-minutes."]}}